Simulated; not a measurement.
{"material": "amorphous SiO₂/largely crystalline HfO₂ with an oxide layer of 75% Pm and 25% Eu", "family": "dipole layers between amorphous silica and largely crystalline hafnia", "design": {"dopant": "Eu", "codopant": "Pm", "share": 75}, "added_cations_1e14_per_cm2": {"Eu": 1.81, "Pm": 5.44}, "method": "Learned potentials made this structure. NEP89 quenched the two films, and PET-MAD relaxed them, and then, with every mass set to 25 u, melted the middle of the stack at 5000 K, held it at 3200 K for 4.5 ps, cooled it to 1400 K in 9 ps and then to 100 K, and relaxed it. r²SCAN in VASP at 420 eV (PAW, Γ point, dipole correction) then relaxed it for up to 12 steps, towards 0.12 eV/Å. Atoms tagged 0 stayed where the potentials put them, and those tagged 2 moved as one body. A threshold shift is the vacuum step of a blank, which is the same stack with a layer of HfO₂, less this stack's. The learned potential is poor for open 4f shells, so it melted Y in place of Eu, and only the DFT relaxation tells the two apart. There Eu is trivalent, with its 4f electrons held in the core, so their levels are left out of the gap. The learned potential is poor for open 4f shells, so it melted La in place of Pm, and only the DFT relaxation tells the two apart. There Pm is trivalent, with its 4f electrons held in the core, so their levels are left out of the gap. Our DFT code has no PAW file of Eu, Gd or Yb with 4f in the core, so VASP calculated these cells. The undoped ones are our DFT code's.", "check_against_measurements": "This method missed its check: for six elements, differences between mean shifts were 0.32 V off, where 0.25 was allowed and predicting no change gives 0.44. That supports a large change's direction, and not its size. The other quantities are unchecked. No measured shift was compared for Eu. No measured shift was compared for Pm.", "limits": "There is no silicon channel, gate metal or fixed charge, and the layer was put at the interface by hand. The potentials have no explicit long-range electrostatics. PET-MAD's energies favour large dipoles more than r²SCAN's do, so it probably exaggerates differences between layers. The slab's free faces can set its gap. The melt's height is fixed by an assumed volume for each oxide, which the added thickness mostly repeats.", "note": "This is one small glass. Its step scatters from glass to glass by 0.6 to 1.2 V, depending on the layer, so only the mean of many is a prediction. A state's shares are of its weight inside VASP's PAW spheres, and another division would give other shares.", "caution": "Some of these results are doubtful; see the notes after them.", "zero_of_the_shifts": "The blank only adds HfO₂ to HfO₂, which should shift nothing, yet its vacuum step lies 0.26 ± 0.05 V from that of the stack with no layer, for an unknown cause. So the zero of these shifts is unsure by about that much, and those from the blank were mostly more negative than the measured ones.", "threshold_shift_of_all_cells_V": {"mean": -0.5, "standard_error": 0.063, "cells": 128, "mean_from_the_stack_with_no_layer": -0.236}, "r2SCAN": {"vacuum_step_hafnia_less_silica_eV": -0.243, "slab_gap_eV": 4.087, "highest_filled_state_shares": {"O": 0.94, "Si": 0.0, "Hf": 0.05, "Pm": 0.0, "Eu": 0.0}, "lowest_empty_state_shares": {"O": 0.39, "Si": 0.21, "Hf": 0.06, "Pm": 0.28, "Eu": 0.05}, "threshold_shift_V": -1.317, "largest_force_left_eV_per_angstrom": 0.708, "dopants": {"Eu": {"effective_coordination_number": 5.49, "oxygen_bond_angstrom": 2.293, "share_of_its_oxygens_on_Si": 0.36, "share_of_its_oxygens_on_Hf": 0.73}, "Pm": {"effective_coordination_number": 5.09, "oxygen_bond_angstrom": 2.341, "share_of_its_oxygens_on_Si": 0.6, "share_of_its_oxygens_on_Hf": 0.6}}, "Si_O_Si_bridges": 38, "oxygens_on_one_Si": 20, "O_O_bonds": 0}, "structure_from_the_learned_potentials": {"cell_angstrom": [10.5, 10.5, 29.0], "elements": "O O Si O O O O Si Si O O Si O O O Si O O Si Si Si O O Si O O O Si O O Si Si O O O O O Si Si O O O Si Si O O Si O O Si O O O O O O O O O Si O Si Si O O O O Si Si O O Si O Hf O Hf O Hf Hf O O Hf Hf O O O O Hf O O O O O O O Hf O Hf O Hf O Hf O O Hf O O Hf O O O Hf O Hf O O O O O Hf O O O Hf O O O O Hf Hf O Hf Hf Hf O O O Hf O O O O O Hf O O O O Pm O Pm O O O Eu O Pm Pm Eu O O Pm Pm O", "tags": "01110100010100111001001000001100110001001010111011101010000110101111011111221112112122221122211211111212211122222222111112111212122112122221122211111111111111111111", "positions_angstrom": [[2.293, 9.936, 7.039], [8.004, 0.713, 9.685], [4.813, 4.237, 13.744], [9.799, 0.299, 16.449], [10.026, 10.475, 7.244], [0.255, 8.44, 12.073], [7.614, 9.796, 5.935], [3.198, 8.731, 6.445], [0.568, 2.601, 8.512], [7.231, 3.026, 10.581], [9.346, 1.275, 5.147], [6.091, 9.052, 11.247], [1.461, 1.271, 8.52], [9.196, 4.045, 5.279], [6.177, 5.4, 10.472], [6.613, 6.67, 9.532], [7.324, 0.764, 15.506], [6.15, 9.936, 8.091], [1.002, 10.329, 7.939], [0.127, 2.125, 12.654], [3.392, 6.002, 7.321], [3.493, 7.612, 7.598], [9.155, 2.004, 11.835], [0.441, 7.893, 5.644], [5.853, 1.203, 6.129], [0.282, 7.858, 7.286], [1.754, 5.787, 7.387], [6.083, 5.442, 6.586], [8.124, 7.125, 9.6], [5.613, 0.011, 10.555], [0.398, 6.431, 8.096], [9.341, 2.633, 6.068], [0.964, 3.424, 12.125], [4.433, 3.365, 10.318], [2.081, 8.043, 5.372], [0.166, 2.857, 6.97], [4.703, 9.292, 5.963], [3.145, 4.162, 9.653], [6.062, 10.117, 6.474], [10.09, 9.16, 5.063], [8.449, 7.49, 18.86], [6.029, 2.026, 8.59], [8.648, 4.641, 16.361], [9.2, 10.286, 5.839], [0.834, 9.447, 9.327], [1.706, 3.585, 9.19], [4.105, 9.426, 13.666], [9.614, 5.577, 7.501], [2.68, 9.097, 12.944], [5.882, 3.895, 10.879], [9.735, 2.699, 9.42], [6.267, 6.156, 8.029], [2.711, 5.142, 10.947], [4.55, 5.86, 6.12], [8.19, 8.729, 16.056], [10.116, 6.56, 5.133], [7.469, 5.895, 5.813], [5.995, 3.833, 6.59], [8.076, 2.392, 7.048], [6.398, 0.557, 9.248], [5.248, 8.798, 12.626], [9.087, 5.544, 5.924], [8.552, 2.126, 10.325], [3.85, 4.76, 8.291], [1.562, 5.84, 13.232], [3.299, 3.8, 13.23], [5.846, 3.778, 12.513], [2.077, 4.578, 12.423], [6.465, 2.39, 7.072], [0.892, 0.761, 12.482], [0.481, 6.72, 9.659], [8.572, 10.198, 15.526], [6.456, 4.492, 20.255], [8.187, 0.806, 19.79], [4.69, 0.506, 21.927], [8.182, 1.768, 23.506], [2.893, 9.86, 20.352], [1.458, 5.971, 19.627], [2.862, 3.113, 18.064], [6.428, 2.919, 23.935], [1.767, 0.667, 15.044], [6.608, 8.551, 18.614], [9.928, 4.354, 22.404], [10.067, 1.944, 20.168], [4.689, 5.756, 21.922], [9.935, 0.478, 23.88], [1.179, 0.511, 21.923], [4.684, 7.016, 23.503], [5.694, 7.441, 17.172], [6.446, 9.763, 20.358], [9.938, 8.169, 23.933], [8.185, 8.484, 22.12], [4.687, 8.483, 22.115], [6.175, 6.966, 19.842], [10.017, 3.743, 16.545], [4.683, 1.768, 23.506], [0.944, 1.968, 18.01], [4.688, 5.543, 19.759], [0.941, 8.278, 15.277], [10.0, 3.335, 18.748], [5.043, 5.711, 14.21], [1.18, 1.769, 23.505], [6.225, 1.675, 19.523], [1.179, 3.236, 22.114], [1.181, 7.019, 23.5], [4.872, 9.72, 18.302], [9.255, 10.153, 14.039], [0.455, 1.9, 15.982], [6.439, 0.478, 23.878], [4.682, 3.23, 22.111], [2.931, 5.726, 23.866], [9.935, 9.606, 22.407], [8.178, 5.762, 21.923], [2.93, 4.349, 22.401], [8.179, 3.235, 22.116], [1.174, 5.759, 21.92], [1.398, 9.842, 18.146], [1.333, 4.481, 18.319], [2.93, 4.571, 20.306], [3.509, 1.8, 15.127], [3.229, 6.891, 19.208], [2.932, 8.166, 23.932], [2.181, 3.167, 15.954], [4.646, 0.451, 19.852], [9.888, 4.9, 20.136], [6.433, 5.726, 23.879], [3.06, 1.787, 19.542], [6.432, 8.168, 23.937], [0.724, 9.577, 13.714], [6.438, 9.602, 22.409], [8.19, 0.511, 21.925], [1.226, 0.537, 19.745], [7.955, 5.832, 19.791], [6.431, 4.353, 22.406], [10.04, 2.446, 14.155], [9.93, 2.92, 23.933], [2.932, 0.477, 23.874], [8.184, 7.016, 23.507], [2.931, 2.918, 23.931], [4.532, 4.26, 18.142], [9.977, 9.873, 20.135], [1.184, 8.486, 22.109], [9.929, 5.728, 23.876], [2.935, 9.602, 22.406], [7.64, 9.108, 11.549], [4.293, 8.675, 15.082], [7.556, 3.767, 15.566], [5.141, 3.049, 14.811], [6.377, 7.407, 15.134], [4.086, 1.688, 16.984], [7.461, 2.184, 13.842], [9.016, 5.998, 15.597], [0.806, 7.057, 18.033], [7.972, 10.039, 18.306], [9.392, 8.64, 10.35], [4.397, 0.51, 13.84], [6.318, 2.706, 17.462], [0.824, 6.087, 15.561], [9.918, 8.87, 17.906], [8.19, 4.796, 17.951], [8.427, 2.202, 18.28], [3.13, 8.547, 17.403], [2.087, 7.855, 10.959], [5.644, 7.872, 10.167]]}, "structure_after_r2SCAN": {"cell_angstrom": [10.5, 10.5, 29.0], "elements": "O O Si O O O O Si Si O O Si O O O Si O O Si Si Si O O Si O O O Si O O Si Si O O O O O Si Si O O O Si Si O O Si O O Si O O O O O O O O O Si O Si Si O O O O Si Si O O Si O Hf O Hf O Hf Hf O O Hf Hf O O O O Hf O O O O O O O Hf O Hf O Hf O Hf O O Hf O O Hf O O O Hf O Hf O O O O O Hf O O O Hf O O O O Hf Hf O Hf Hf Hf O O O Hf O O O O O Hf O O O O Pm O Pm O O O Eu O Pm Pm Eu O O Pm Pm O", "tags": "01110100010100111001001000001100110001001010111011101010000110101111011111221112112122221122211211111212211122222222111112111212122112122221122211111111111111111111", "positions_angstrom": [[2.293, 9.936, 7.039], [7.929, 0.769, 9.74], [4.851, 4.197, 13.621], [9.809, 0.38, 15.943], [10.026, 10.475, 7.244], [0.034, 8.475, 12.103], [7.614, 9.796, 5.935], [3.198, 8.731, 6.445], [0.568, 2.601, 8.512], [7.236, 3.241, 10.337], [9.346, 1.275, 5.147], [5.876, 9.046, 11.192], [1.461, 1.271, 8.52], [9.196, 4.045, 5.279], [5.997, 5.488, 10.5], [6.514, 6.712, 9.538], [7.228, 1.158, 15.482], [6.15, 9.936, 8.091], [1.002, 10.329, 7.939], [0.085, 2.248, 12.481], [3.392, 6.002, 7.321], [3.493, 7.612, 7.598], [9.072, 2.249, 11.736], [0.441, 7.893, 5.644], [5.853, 1.203, 6.129], [0.282, 7.858, 7.286], [1.754, 5.787, 7.387], [6.083, 5.442, 6.586], [8.017, 7.17, 9.659], [5.474, 0.038, 10.517], [0.398, 6.431, 8.096], [9.341, 2.633, 6.068], [0.98, 3.532, 12.021], [4.4, 3.343, 10.286], [2.081, 8.043, 5.372], [0.166, 2.857, 6.97], [4.703, 9.292, 5.963], [3.133, 4.16, 9.621], [6.062, 10.117, 6.474], [10.09, 9.16, 5.063], [8.582, 7.587, 18.248], [6.029, 2.026, 8.59], [8.769, 4.81, 15.958], [9.2, 10.286, 5.839], [0.822, 9.447, 9.312], [1.692, 3.595, 9.171], [3.882, 9.406, 13.574], [9.614, 5.577, 7.501], [2.413, 9.164, 12.936], [5.843, 3.938, 10.796], [9.709, 2.726, 9.349], [6.267, 6.156, 8.029], [2.722, 5.217, 10.846], [4.55, 5.86, 6.12], [7.716, 8.961, 15.684], [10.116, 6.56, 5.133], [7.469, 5.895, 5.813], [5.995, 3.833, 6.59], [8.076, 2.392, 7.048], [6.33, 0.56, 9.258], [4.945, 8.725, 12.496], [9.087, 5.544, 5.924], [8.485, 2.246, 10.226], [3.85, 4.76, 8.291], [1.623, 5.988, 13.048], [3.336, 3.891, 13.074], [5.892, 3.673, 12.415], [2.116, 4.657, 12.307], [6.465, 2.39, 7.072], [0.701, 0.822, 12.23], [0.463, 6.689, 9.659], [8.316, 10.431, 15.303], [6.58, 4.673, 19.675], [8.277, 0.964, 19.254], [4.834, 0.631, 21.35], [8.326, 1.893, 22.929], [3.056, 9.957, 19.726], [1.596, 6.062, 19.207], [3.01, 3.353, 17.874], [6.572, 3.044, 23.358], [1.786, 0.763, 14.788], [6.766, 8.701, 18.134], [10.072, 4.479, 21.827], [10.106, 2.108, 19.742], [4.833, 5.881, 21.345], [10.079, 0.603, 23.303], [1.322, 0.637, 21.346], [4.828, 7.141, 22.926], [5.589, 7.254, 17.089], [6.592, 9.943, 19.792], [10.082, 8.294, 23.356], [8.329, 8.609, 21.543], [4.831, 8.608, 21.538], [6.412, 7.198, 19.505], [10.164, 3.953, 16.138], [4.827, 1.893, 22.929], [1.045, 2.153, 17.694], [4.912, 5.846, 19.152], [0.566, 8.442, 15.127], [10.081, 3.487, 18.333], [5.133, 5.679, 14.027], [1.324, 1.894, 22.928], [6.366, 1.848, 19.017], [1.323, 3.361, 21.536], [1.325, 7.144, 22.923], [5.06, 9.827, 17.768], [8.87, 10.435, 13.745], [0.534, 2.011, 15.72], [6.582, 0.603, 23.301], [4.826, 3.355, 21.534], [3.075, 5.851, 23.288], [10.079, 9.731, 21.83], [8.322, 5.887, 21.346], [3.074, 4.474, 21.824], [8.323, 3.36, 21.538], [1.317, 5.884, 21.343], [1.544, 10.1, 17.592], [1.415, 4.65, 17.847], [3.115, 4.666, 19.685], [3.619, 1.722, 15.133], [3.319, 7.092, 18.999], [3.076, 8.291, 23.354], [2.351, 3.166, 15.718], [4.758, 0.655, 19.24], [10.035, 5.089, 19.64], [6.577, 5.852, 23.302], [3.108, 1.966, 19.296], [6.576, 8.293, 23.36], [0.452, 9.778, 13.625], [6.582, 9.727, 21.832], [8.334, 0.636, 21.348], [1.328, 0.702, 19.254], [8.091, 6.013, 19.292], [6.575, 4.478, 21.829], [10.038, 2.545, 13.982], [10.074, 3.045, 23.356], [3.076, 0.602, 23.297], [8.328, 7.141, 22.93], [3.075, 3.043, 23.354], [4.683, 4.458, 17.628], [10.143, 9.993, 19.604], [1.328, 8.611, 21.532], [10.072, 5.853, 23.298], [3.079, 9.727, 21.829], [7.412, 9.088, 11.519], [4.065, 8.588, 14.977], [7.654, 3.995, 15.138], [5.157, 3.03, 14.708], [6.092, 7.456, 14.991], [4.264, 1.772, 16.986], [7.593, 2.297, 13.661], [9.168, 6.219, 15.309], [1.103, 7.206, 17.599], [8.136, 10.177, 17.799], [9.271, 8.787, 10.326], [4.344, 0.431, 13.777], [6.442, 2.946, 17.036], [0.882, 6.278, 15.401], [10.101, 8.986, 17.324], [8.258, 4.904, 17.523], [8.567, 2.348, 17.746], [3.211, 8.645, 17.352], [1.853, 7.727, 11.162], [5.48, 7.909, 10.06]]}, "notes_on_the_results": {"known_limit": "Where our DFT code holds a lanthanide's 4f shell in the core, it uses pslibrary's PAW files with an added f projector. That projector was set by agreement with VASP, so a repeat in VASP isn't wholly independent. "}, "run_times": ["melt and quench of 2 cells with the learned potential PET-MAD, 64 runs (164 atoms): 1,916 to 7,999 s each on 4 vCPUs (AMD EPYC, Intel Xeon).", "r²SCAN relaxation in VASP, 128 runs (164 atoms): 861 to 7,116 s each on 16 vCPUs (AMD EPYC, Intel Xeon).", "HSE06 single point in VASP, 4 runs (164 atoms): 1,146 to 2,007 s each on 16 vCPUs (AMD EPYC)."]}